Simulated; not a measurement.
{"formula": "K3Ba2PuO6", "space_group": "C2/m", "property": "effective masses", "method": {"name": "r²SCAN without spin–orbit coupling or phonons, as the bare bands' conductivity masses, averaged over each edge's carriers at 300 K", "program": "The DFT code and BoltzTraP2 26.3.1"}, "notes": ["A carrier's mass is the harmonic mean over directions.", "The distance to the next band is the least at one k-point, among the states within 0.1 eV of the edge.", "The masses are averaged over magnetic domains.", "The moments are held in their order, which a real crystal may have lost at 300 K. Another order, even of nearly the same energy, can halve or double a heavy mass.", "Values are capped at 50 mₑ. A heavier mass is only rough, and the interpolation's noise can make it far too light.", "In reality an actinide's 5f bands are much changed by spin–orbit coupling and by correlation, which are left out, so the figures for any edge that is made of them are only a rough guide.", "The remaining notes are on the crystal's structure and ground state.", "A partly filled 5f shell has several states in r²SCAN, and a calculation can end in one that is up to 0.1 eV per atom above the lowest, with another gap and another ranking of the magnetic orders.", "r²SCAN puts the filled 5f levels of plutonium too high and the empty ones too low, so the real gap may be much wider than r²SCAN's, as it was by 1.5 to 2 eV in our tests of three dioxides.", "r²SCAN can choose the wrong magnetic order, or give one to a crystal that really has none."], "caution": "Some of these results are doubtful; see the notes after them.", "structure": {"cell": {"a": 6.551, "b": 11.392, "c": 6.543, "beta": 109.73}, "sites": [["K", "2a", 0, 0, 0], ["K", "4g", 0, 0.3426, 0], ["Ba", "4h", 0, 0.1674, 0.5], ["Pu", "2d", 0, 0.5, 0.5], ["O", "4i", 0.2874, 0, 0.6921], ["O", "8j", 0.2033, 0.3625, 0.6979]], "relaxed_in": "r²SCAN", "starting_structure": "a calculated one from the Alexandria database"}, "values": {"electron_mass_mₑ": "over 50", "electron_masses_by_direction_mₑ": {"at 2° from [101]": "over 50", "along b": "over 50", "at 2° from [10−1]": "over 50"}, "electron_density_of_states_mass_mₑ": 26, "effective_density_of_conduction_states_at_300_K_per_cm3": 3.4e+21, "distance_to_the_next_conduction_band_of_its_spin_eV": 0.41, "hole_mass_mₑ": 8.8, "hole_masses_by_direction_mₑ": {"along b": 4.6, "at 2° from the normal to the bc plane": 10, "at 2° from c": 41}, "hole_density_of_states_mass_mₑ": 8.8, "effective_density_of_valence_states_at_300_K_per_cm3": 6.6e+20, "distance_to_the_next_valence_band_of_its_spin_eV": 0.0}, "ground_state": {"method": "r²SCAN", "program": "dft", "energy_above_hull_meV_per_atom": 0, "magnetic_order": "antiferromagnetic"}, "notes_on_the_results": {"notes": ["Electrons: 630 mₑ at 2° from [101], 3200 along b and 12000 at 2° from [10−1], with a harmonic mean of 1500. Their density-of-states mass, with all bands and valleys, is 26.4 mₑ. At the edge's own wavevector, the next band of its spin lies 0.42 eV higher. Among the states within 0.1 eV of the edge, that vertical distance falls to about 0.41 eV.", "HSE06 puts a band edge in another valley, so the masses may differ from these.", "The gap of these bands, 1.34 eV, is well under HSE06's, 3.08, so their edges may be other states than the real ones, or have other shapes.", "The magnetic cell is twice as large as the crystal's primitive cell. That folds the bands, so the next band can be the same one, brought from another wavevector.", "The remaining notes are on the crystal's structure and ground state.", "The ground state's moments on plutonium are the spins alone, without the orbital moments that spin–orbit coupling brings. The real moments on plutonium, and their order, may be quite different, or they may vanish."], "on_the_method": {"known_error": "We have no test on magnets or on bands as narrow as its electrons' and holes', whose masses depend strongly on the functional, and whose real carriers often hop as small polarons."}}, "run_times": {"this_property": ["r²SCAN single point with band energies, 4 runs (24 atoms, 90 k-points, spin-polarised): from 7.8 min (bands at 62 k-points) to 17 min (bands at 320 k-points) on 16 vCPUs (Intel Xeon), summing to 50 min.", "BoltzTraP2, band interpolation and Boltzmann transport (24 atoms, 10 bands, 325 irreducible k-points): 4 s on 4 vCPUs (AMD EPYC).", "Together these used 13 vCPU-hours."]}}